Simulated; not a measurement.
{"formula": "RbLi2AcI6", "space_group": "R-3", "property": "Bader charges", "method": {"name": "r²SCAN+rVV10, with Bader's analysis of the density", "program": "our DFT code", "known_error": "In our tests on over 100 crystals, our DFT code's and VASP's mean charges of an element differed by 0.01 e in the median, and by about 0.3 e at most, in perchlorates, where our DFT code's match a calculation with all the electrons."}, "notes": ["A Bader charge is not an oxidation state: in a salt it's usually smaller, and in an alloy it also counts how the atoms share the space.", "Our own script averages the atoms' charges, and gives any maximum of the density on a bond between two like atoms of a non-metal or metalloid to those atoms.", "The values leave out spin–orbit coupling.", "The remaining notes are on the crystal's structure and ground state.", "The gap of a halide in r²SCAN+rVV10 is typically 25 to 35% too narrow, by our tests.", "With spin–orbit coupling a gap in r²SCAN+rVV10 is usually too narrow, so it needn't be nearer the real one than the gap without."], "structure": {"cell": {"a": 7.725, "c": 26.045}, "sites": [["Rb", "3a", 0, 0, 0], ["Li", "6c", 0, 0, 0.1683], ["Ac", "3b", 0, 0, 0.5], ["I", "18f", 0.0053, 0.3571, 0.4325]], "relaxed_in": "r²SCAN+rVV10", "starting_structure": "a calculated one from the Alexandria database"}, "values": {"mean_charges_e": {"Rb": 0.85, "Li": 0.91, "Ac": 2.06, "I": -0.79}, "mean_basin_volumes_Å3": {"Rb": 29.9, "Li": 4.4, "Ac": 26.7, "I": 54.4}}, "ground_state": {"method": "r²SCAN+rVV10", "program": "our DFT code", "energy_above_hull_meV_per_atom": 74, "magnetic_order": "none"}, "notes_on_the_results": {"notes": ["The basins leave out 13% of the cell, where the density is under 0.001 electrons per bohr³."]}, "run_times": {"this_property": ["Our DFT code, r²SCAN+rVV10 single point with Bader charges (10 atoms, 100 k-points): 71 s on 4 vCPUs (Intel Xeon)."]}}